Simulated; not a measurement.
{"formula": "LaInGeS4", "space_group": "P2_1", "property": "electronic permittivity and Born charges", "method": {"name": "HSE06 perturbation theory, with the ions held, on the structure from r²SCAN+rVV10", "program": "dft", "known_error": "In our tests of HSE06 on 19 crystals without moments, the electronic permittivity was typically 2% from the measured one, and at worst 35% too low."}, "notes": ["The indices and the reflectance, at normal incidence, hold well below the gap and above the vibrations, and the polarisability is by Clausius and Mossotti's relation. A single permittivity is a mean over directions, and the single index and the reflectance follow from the mean electronic permittivity. The principal indices are listed lowest first, and the birefringence is their spread.", "Tensors have x along a and y in the plane of a and b, and a Born tensor is that of the atom at its site's listed position, with a row for each direction of the field. An element's sites are numbered in the structure's order.", "The structure's stability wasn't tested in HSE06.", "The remaining notes are on the crystal's structure and ground state.", "The gap in r²SCAN+rVV10 is typically 20 to 30% too narrow, by our tests."], "caution": "The crystal's structure or ground state is in some doubt; see the notes after the results.", "structure": {"cell": {"a": 6.658, "b": 6.712, "c": 8.517, "beta": 107.42}, "sites": [["La", "2a", 0.2355, 0, 0.0554], ["In", "2a", 0.2801, 0.0933, 0.5676], ["Ge", "2a", 0.2111, 0.5316, 0.8064], ["S", "2a", 0.0244, 0.2744, 0.2364], ["S", "2a", 0.0147, 0.2599, 0.7778], ["S", "2a", 0.4046, 0.5675, 0.0688], ["S", "2a", 0.4103, 0.5181, 0.6423]], "relaxed_in": "r²SCAN+rVV10", "starting_structure": "a calculated one from the Open Quantum Materials Database"}, "values": {"electronic_permittivity": 6.11, "refractive_index": 2.47, "principal_refractive_indices": [2.405, 2.435, 2.571], "birefringence": 0.167, "reflectance_below_the_gap": 0.18, "electronic_polarisability_Å3_per_formula_unit": 27.3, "electronic_permittivity_tensor": [[6.13, 0, -0.31], [0, 5.78, 0], [-0.31, 0, 6.41]], "born_charges_e": [{"site": "La", "mean": 3.92, "tensor": [[4.62, 0.08, -0.45], [-0.03, 3.68, -0.16], [-0.01, 0.14, 3.47]]}, {"site": "In", "mean": 2.16, "tensor": [[1.6, -0.18, -0.02], [-0.11, 2.12, 0.28], [-0.22, 0.29, 2.75]]}, {"site": "Ge", "mean": 2.6, "tensor": [[2.82, -0.32, 0.09], [-0.18, 2.49, 0.39], [0.04, 0.17, 2.49]]}, {"site": "S1", "mean": -2.22, "tensor": [[-2.06, 0.11, -0.22], [0.13, -2.12, 0.28], [-0.31, 0.41, -2.48]]}, {"site": "S2", "mean": -2.25, "tensor": [[-2.41, 0.26, 0.71], [0.2, -2.38, 0.26], [0.59, 0.09, -1.97]]}, {"site": "S3", "mean": -2.16, "tensor": [[-2.39, 0.38, -0.01], [0.28, -1.92, -0.43], [-0.23, -0.31, -2.18]]}, {"site": "S4", "mean": -2.04, "tensor": [[-2.19, -0.03, -0.1], [-0.13, -1.86, -0.32], [0.14, -0.44, -2.09]]}]}, "ground_state": {"method": "r²SCAN+rVV10", "program": "dft", "energy_above_hull_meV_per_atom": 126, "magnetic_order": "none"}, "notes_on_the_results": {"notes": ["The remaining notes are on the crystal's structure and ground state.", "The crystal's relaxation moved far from the starting structure."]}, "run_times": {"this_property": ["HSE06 single point (14 atoms, 18 k-points): 52 s on 16 vCPUs (Intel Xeon).", "HSE06 DFPT permittivity and Born charges with their ground state (14 atoms, 18 k-points, further k-points of its own for the field's response): 7.1 min on 32 vCPUs (Intel Xeon).", "Together these used 4.0 vCPU-hours."]}}